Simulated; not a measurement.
{"formula": "Pd2PtAu", "space_group": "R-3m", "property": "Bader charges", "method": {"name": "r²SCAN, with Bader's analysis of the density", "program": "our DFT code", "known_error": "In our tests on over 100 crystals, our DFT code's and VASP's mean charges of an element differed by 0.01 e in the median, and by about 0.3 e at most, in perchlorates, where our DFT code's match a calculation with all the electrons."}, "notes": ["A Bader charge is not an oxidation state: in a salt it's usually smaller, and in an alloy it also counts how the atoms share the space.", "Our own script averages the atoms' charges, and gives any maximum of the density on a bond between two like atoms of a non-metal or metalloid to those atoms.", "Electrons between the atoms, as in an electride, count as an atom's unless the density has a maximum there.", "The values leave out spin–orbit coupling."], "caution": "The crystal's structure or ground state is in some doubt; see the notes after the results.", "values": {"mean_charges_e": {"Pd": 0.08, "Pt": -0.09, "Au": -0.06}, "mean_basin_volumes_Å3": {"Pd": 14.8, "Pt": 16.3, "Au": 16.7}}, "structure": {"cell": {"a": 2.803, "c": 27.582}, "sites": [["Pd", "6c", 0, 0, 0.2516], ["Pt", "3a", 0, 0, 0], ["Au", "3b", 0, 0, 0.5]], "relaxed_in": "r²SCAN", "starting_structure": "a calculated one from the Alexandria database"}, "ground_state": {"method": "r²SCAN", "program": "our DFT code", "energy_above_hull_meV_per_atom": 38, "magnetic_order": "ferromagnetic", "kind_of_order_is_decided_in_this_method": false}, "notes_on_the_results": {"notes": ["The remaining notes are on the crystal's structure and ground state.", "The magnetic order is undecided, since the lowest states are too close to rank with confidence. DFT often gives a metal weak moments that the real one lacks, so this one's may not be real.", "The moments vanish in a run with spin–orbit coupling, so the magnetic order that is given may exist only without it."]}, "run_times": {"this_property": ["Our DFT code, r²SCAN single point with Bader charges (4 atoms, 3,456 k-points, spin-polarised): 40 s on 16 vCPUs (AMD EPYC)."]}}